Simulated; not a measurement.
{"formula": "SrLaPt2In4", "space_group": "Amm2", "property": "relaxed structure and formation energy", "method": {"name": "r²SCAN", "program": "dft", "known_error": "On alloys and other crystals with few anions or none in our tests, it missed measured formation enthalpies by 0.05 eV per atom and volumes by 1.5% on average. Its competing phases and elements may have used any of our builds. Put on one zero, their energies agreed within 0.13 meV per atom in nine of ten, but about one magnetic run in fifty ended in another state."}, "notes": ["A learned potential took the relaxation's first steps, and DFT finished it. No distortion of lower symmetry was looked for, except any that an order of spins or orbitals brings, so the crystal may be unstable against one.", "The values with spin–orbit coupling rest on a further run, with no atom moved. All the others leave it out.", "The hull is built from a list of measured and predicted phases of these elements, in the same method. Most of those were relaxed by a learned potential and then loosely by DFT, which in a few left the potential's cell as it was.", "In our tests the cohesive energies of 22 transition metals missed by 0.4 eV per atom on average, and a compound carries its elements' errors in proportion.", "The states at the Fermi level are averaged over about 0.1 eV.", "A label such as Pt1 counts that element's sites, in the structure's order.", "Our list of phases has no other structure of this formula, so none was compared."], "structure": {"cell": {"a": 7.796, "b": 4.534, "c": 10.926}, "sites": [["Sr", "2a", 0, 0, 0], ["La", "2b", 0.5, 0, 0.1326], ["Pt", "2a", 0, 0, 0.282], ["Pt", "2b", 0.5, 0, 0.8509], ["In", "4c", 0.1967, 0, 0.7146], ["In", "4c", 0.3024, 0, 0.4193]], "relaxed_in": "r²SCAN", "before_relaxation": {"source": "a calculated one from the Open Quantum Materials Database", "space_group": "Amm2", "cell": {"a": 7.963, "b": 4.535, "c": 10.699}, "sites": [["Sr", "2a", 0, 0, 0], ["La", "2b", 0.5, 0, 0.1349], ["Pt", "2a", 0, 0, 0.2847], ["Pt", "2b", 0.5, 0, 0.8495], ["In", "4c", 0.1971, 0, 0.7124], ["In", "4c", 0.3018, 0, 0.423]]}}, "values": {"formation_energy_eV_per_atom": -0.843, "energy_above_hull_meV_per_atom": 11, "cohesive_energy_eV_per_atom": 4.18, "band_gap_eV": 0.0, "states_at_fermi_level_per_eV_per_atom": 0.57, "unenhanced_sommerfeld_coefficient_mJ_per_K2_per_mol_of_atoms": 1.34, "density_g_per_cm3": 9.25, "volume_Å3_per_atom": 24.14, "magnetic_order": "none", "formation_energy_with_spin_orbit_eV_per_atom": -0.833, "band_gap_with_spin_orbit_eV": 0.0, "states_at_fermi_level_with_spin_orbit_per_eV_per_atom": 0.56, "dimensions_of_bonding": 3, "is_polar": true, "nearest_neighbours_Å": {"Pt–In": 2.79, "La–Pt": 3.08, "Sr–Pt": 3.08}, "neighbours": {"Sr": "3 Pt (1 at 3.08 and 2 at 3.29 Å) and 10 In (4 at 3.39, 2 at 3.48 and 4 at 3.60 Å)", "La": "3 Pt (1 at 3.08 and 2 at 3.29 Å) and 10 In (4 at 3.40, 2 at 3.49 and 4 at 3.60 Å)", "Pt1": "6 In (2 at 2.80 and 4 at 2.83 Å) and 3 Sr (1 at 3.08 and 2 at 3.29 Å)", "Pt2": "6 In (2 at 2.79 and 4 at 2.84 Å) and 3 La (1 at 3.08 and 2 at 3.29 Å)", "In1": "3 Pt (1 at 2.79 and 2 at 2.83 Å), 4 In (1 at 3.07, 2 at 3.29 and 1 at 3.33 Å), 2 La at 3.40 Å and 3 Sr (1 at 3.48 and 2 at 3.60 Å)", "In2": "3 Pt (1 at 2.80 and 2 at 2.84 Å), 4 In (1 at 3.08, 2 at 3.29 and 1 at 3.33 Å), 2 Sr at 3.39 Å and 3 La (1 at 3.49 and 2 at 3.60 Å)"}, "lowest_mixture_of_other_formulas": [{"formula": "La2Pt3In5", "space_group": "Cmc2_1", "share_of_atoms": 0.417, "formation_energy_eV_per_atom": -0.891, "structure_is_from": "Alexandria"}, {"formula": "SrPtIn2", "space_group": "Cmcm", "share_of_atoms": 0.333, "formation_energy_eV_per_atom": -0.8, "structure_is_from": "the Materials Project"}, {"formula": "SrIn2", "space_group": "P6_3/mmc", "share_of_atoms": 0.125, "formation_energy_eV_per_atom": -0.621, "structure_is_from": "the Materials Project"}, {"formula": "LaPtIn", "space_group": "P-62m", "share_of_atoms": 0.125, "formation_energy_eV_per_atom": -1.104, "structure_is_from": "the Materials Project"}], "energy_above_that_mixture_meV_per_atom": 11}, "notes_on_the_results": {"notes": ["The formation energy is relative to fcc Sr (ferromagnetic in r²SCAN, unlike the real metal; the moments lower that metal by about 8 meV per Sr atom), double hcp La, fcc Pt and tetragonal In.", "No lower state came from starting with parallel spins."]}, "run_times": {"relaxation_and_ground_state": ["The learned potential PET-MAD, first guess at the structure, which DFT may not use (8 atoms): 14 s on 4 vCPUs (AMD EPYC).", "r²SCAN single point, 5 runs (8 atoms): from 14 s (192 k-points, light settings) to 32 s (540 k-points) on 4 vCPUs (AMD EPYC), summing to 2.0 min.", "r²SCAN relaxation (8 atoms, 240 k-points, 6 steps): 15 s on 16 vCPUs (AMD EPYC).", "r²SCAN single point with band energies (8 atoms, 240 k-points, bands at 217 k-points): 19 s on 16 vCPUs (AMD EPYC).", "r²SCAN single point with density of states (8 atoms, 108 k-points, 864-point k-mesh for the density of states): 14 s on 16 vCPUs (AMD EPYC).", "r²SCAN+SOC single point with density of states (8 atoms, 108 k-points, 864-point k-mesh for the density of states): 39 s on 16 vCPUs (AMD EPYC).", "Together these used 32 vCPU-minutes."]}}